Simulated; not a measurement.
{"formula": "Y3ScO6", "space_group": "Cmc2_1", "property": "point defect", "of": {"defect": "interstitial H"}, "method": {"name": "HSE06 supercell at one k-point, with the atoms held where r²SCAN left them after a search in PBEsol, and corrected for its size", "program": "VASP 6.6.1, with our DFT code for the band gap and the permittivities, and pydefect 0.10.1 for the correction", "known_error": "Hydrogen's levels were 0.09 eV from measured ones on average in eight semiconductors, though in wide gaps it came out deep where a shallow state is also seen."}, "notes": ["Charges from +1 to −1 were calculated, in a supercell of 80 atoms whose images lie 10.5 Å apart. There, at one mean-value k-point, away from Γ, VASP relaxed eleven defect structures with PBEsol, and then, with r²SCAN, the best at each charge that the defect held. A relaxation stops, often at its first step in the second functional, once it is predicted to gain under 4 meV more in the first or 8 meV in the second, and that gain is counted. One that runs out of steps may have up to 50 meV left. The size correction (after Kumagai and Oba) uses a static permittivity of 14.4 to 17.9 by axis.", "Only its likeliest places were calculated, so a lower one may have been missed. Only the nearest neighbours are listed, so longer bonds may be left out.", "The remaining notes are on the crystal's structure and ground state.", "The gap in r²SCAN is typically 20 to 30% too narrow, by our tests."], "caution": "Some of these results are doubtful; see the notes after them.", "values": {"host_band_gap_eV": 5.39, "stable_charges": [1, -1], "transition_levels": [{"charges": "+1/-1", "above_valence_band_eV": 3.43, "below_conduction_band_eV": 1.97}]}, "structure": {"cell": {"a": 8.909, "b": 10.938, "c": 5.533}, "sites": [["Y", "4a", 0, 0.1028, 0], ["Y", "8b", 0.1998, 0.3874, 0.053], ["Sc", "4a", 0, 0.3388, 0.57], ["O", "4a", 0, 0.2775, 0.2254], ["O", "4a", 0, 0.4825, 0.8346], ["O", "8b", 0.1557, 0.2477, 0.7494], ["O", "8b", 0.1608, 0.0147, 0.2743]], "relaxed_in": "r²SCAN", "starting_structure": "a calculated one from the Alexandria database"}, "ground_state": {"method": "r²SCAN", "program": "our DFT code", "energy_above_hull_meV_per_atom": 66, "magnetic_order": "none"}, "notes_on_the_results": {"notes": ["VASP then ran HSE06 on four of the defect's structures and on the perfect cell, with the atoms held. Those are the states that were stable in r²SCAN or might become so, and the hybrid hasn't tested any other charge. The valence-band top is the perfect cell's highest level, moved by r²SCAN's step from its k-point to the true top, and the gap of 5.4 eV is HSE06's by our DFT code.", "As the Fermi level rises through the gap, the defect's charge goes from +1 to −1. (+1/−1) lies 3.43 eV above the valence-band top and 1.97 eV below the conduction-band bottom. It takes more than one electron at once (negative U), and there the charge 0 lies 1.59 eV higher.", "Counting from the valence-band top, the study from r²SCAN's energies, in the same gap, has (+1/−1) at 3.35 eV.", "At a charge of +1, it has 1 O at 1.02 Å. At a charge of −1, it has 1 Sc at 1.88 Å, 2 Y at 2.19 Å and 1 O at 2.25 Å.", "HSE06 often makes so wide a gap too narrow, by a few tenths of an eV or, in the widest, by over 2 eV, so levels may lie further from one edge or both than is given, and one just inside the true gap may be missed.", "The remaining notes are on the crystal's structure and ground state.", "The crystal lies 66 meV per atom above another structure of this formula, one built by analogy with a form of Ho₃ScO₆, in space group R-3."]}, "run_times": {"this_property": ["Our DFT code, r²SCAN single point (20 atoms, 36 k-points): 12 s on 4 vCPUs (AMD EPYC).", "Our DFT code, HSE06 single point with band energies (20 atoms, 36 k-points, bands at 3 k-points): 87 s on 16 vCPUs (AMD EPYC).", "Our DFT code, r²SCAN single point with band energies (20 atoms, 64 k-points, bands at 4 k-points): 14 s on 4 vCPUs (AMD EPYC).", "Our DFT code, r²SCAN DFPT Γ-point phonons, permittivity and Born charges with their ground state (20 atoms, 36 k-points, further k-points of its own for the field's response): 52 s on 16 vCPUs (AMD EPYC).", "pydefect, finite-size charge corrections, 23 runs: 2 to 5 s each on 4 vCPUs, summing to 56 s.", "Its runs, timed or not, include those on the perfect crystal, and the semilocal search for the defect's structures."]}}